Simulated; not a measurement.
{"formula": "Zn(N3)2", "space_group": "P2_1/c", "property": "point defect", "of": {"defect": "interstitial H"}, "method": {"name": "r²SCAN+rVV10 supercell at one k-point, searched from several starting structures in PBEsol, corrected for its size, and set against HSE06's band edges", "program": "VASP 6.6.1, with our DFT code for the band edges and the permittivity, and pydefect 0.10.1 for the correction", "known_error": "This sort of defect wasn't checked systematically, but donors' levels deeper than 0.1 eV were 0.4 eV from measured ones on average, and anion vacancies' 0.6 eV; formation energies were 0.5 eV off for Schottky and Frenkel pairs, nearly all in halides, and a like calculation of neutral oxygen vacancies was 0.8 eV off."}, "notes": ["Charges from +1 to −1 were calculated, in a supercell of 112 atoms whose images lie 9.1 Å apart. There, at one mean-value k-point, away from Γ, VASP relaxed twelve defect structures with PBEsol, and then, with r²SCAN+rVV10, the best at each charge that the defect held. A relaxation stops, often at its first step in the second functional, once it is predicted to gain under 4 meV more in the first or 8 meV in the second, and that gain is counted. One that runs out of steps may have up to 50 meV left. The size correction (after Kumagai and Oba) uses a static permittivity of 3.7 to 7.2 by axis.", "Only its likeliest places were calculated, so a lower one may have been missed. Only the nearest neighbours are listed, so longer bonds may be left out.", "The remaining notes are on the crystal's structure and ground state.", "r²SCAN makes azides too stable beside N₂. So an azide can seem stable though the real one would release energy by giving off N₂.", "The gap in r²SCAN+rVV10 is typically 20 to 30% too narrow, by our tests."], "caution": "Some of these results are doubtful; see the notes after them.", "structure": {"cell": {"a": 3.433, "b": 16.053, "c": 7.275, "beta": 111.31}, "sites": [["Zn", "4e", 0.0558, 0.0847, 0.1026], ["N", "4e", 0.1604, 0.5378, 0.6741], ["N", "4e", 0.1965, 0.74, 0.6392], ["N", "4e", 0.2962, 0.7016, 0.2324], ["N", "4e", 0.3633, 0.0961, 0.5355], ["N", "4e", 0.3938, 0.6386, 0.3318], ["N", "4e", 0.4065, 0.5677, 0.8233]], "relaxed_in": "r²SCAN+rVV10", "starting_structure": "a calculated one from the Materials Project"}, "values": {"stable_charges": null, "transition_levels": null, "formation_energy_with_fermi_level_at_valence_band_top_eV": null, "formation_energy_with_fermi_level_in_mid_gap_eV": null}, "ground_state": {"method": "r²SCAN+rVV10", "program": "our DFT code", "energy_above_hull_meV_per_atom": 405, "magnetic_order": "none"}, "notes_on_the_results": {"notes": ["The band edges are HSE06's, by our DFT code, 4.9 eV apart. Aligned by the mean electrostatic potential, HSE06's valence-band top lies 0.51 eV below r²SCAN+rVV10's, and its conduction-band bottom 0.52 eV above r²SCAN+rVV10's, whose gap is 3.88 eV with the supercell's settings. Unless it is said below, a deep level stays put while those edges move, so its depth changes by that edge's shift.", "The defect's levels aren't settled, since at a charge of −1 a run didn't finish or didn't settle.", "The study goes on without counting those runs of the defect, so none of the numbers below is settled. As the Fermi level rises through the gap, the defect's charge goes from +1 to 0, then −1. (+1/0) isn't settled: it comes out 1.98 eV above the valence-band top and 2.93 eV below the conduction-band bottom, but would move towards the trapped hole's level by as much as that one is too deep. The crossing (+1/−1) doesn't depend on that, and lies 2.20 eV above the valence-band top. (0/−1) lies 2.42 eV above the valence-band top and 2.49 eV below the conduction-band bottom: its hole traps itself on a bonded pair of N that were 1.28 Å apart. That comes from the closed shell's own orbital, counted from the band edge, which avoids the self-interaction that spreads such a carrier. This level moves with that edge, so HSE06's shift is no part of its depth.", "At a charge of +1, it has 1 N at 1.05 Å, and one Zn atom has moved 1.1 Å away from it. At a charge of −1, it has 1 N at 1.04 Å, and one Zn atom has moved 1.2 Å towards it. At a charge of 0 the defect has the trapped hole. It is shared by two N that were already bonded, and hold 35% and 26% of its orbital. Their bond shortens from 1.28 to 1.23 Å. Farther out, one H at 1.95 Å moves most, by 0.74 Å.", "Formation energy, not settled: 0.98 eV with the Fermi level in mid-gap (−0.97 eV at the valence-band top and −1.47 eV at the conduction-band bottom), under the conditions of growth that favour the defect most, with a chemical potential, counted from the element at 0 K, of −0.71 eV for H, in equilibrium with H₂ gas at 1000 K and 1 bar. Where the energy is below zero, the defect would form until it had moved the Fermi level. From H₂ gas at 1000 K and 1 bar, whatever else that would form, H⁺ costs −0.97 eV with the Fermi level at the valence-band top.", "At a charge of 0 the defect can capture an electron from the conduction-band bottom, which frees 2.49 eV. Its luminescence isn't settled, since its levels aren't, so these numbers are only for information. The atoms then move, by 4.5 amu^½ Å in mass-weighted distance, and give 1.10 eV to phonons, so the emission peaks at 1.39 eV. Of that relaxation, 0.21 eV is the correction for the cell's size, mostly for the ions' polarisation beyond it. The motion and its forces are only those within the cell. By the forces that set off that motion, the phonons' mean energy is 98 meV, and so the Huang–Rhys factor is 11. That makes the band 0.77 eV wide at half its height in the cold, and 0.79 eV at 300 K. The two states' parabolas cross 0.44 eV up, which is the classical barrier to capture without light. Any error in HSE06's gap passes into these energies.", "At a charge of −1 at least one starting structure didn't settle, or rearranged the whole cell, and is left out."]}, "run_times": {"this_property": ["Our DFT code, r²SCAN single point, 2 runs (28 atoms): 15 s (28 k-points) and 26 s (120 k-points) on 4 vCPUs (Intel Xeon).", "Our DFT code, r²SCAN single point with band energies, 2 runs (28 atoms): 10 s (48 k-points, bands at 4 k-points) and 17 s (28 k-points, bands at 75 k-points) on 16 vCPUs.", "Our DFT code, r²SCAN single point with band energies, 2 runs (28 atoms, 28 k-points): 17 s (bands at 36 k-points) and 17 s (bands at 10 k-points) on 4 vCPUs (Intel Xeon 6975P-C).", "Our DFT code, HSE06 single point with band energies (28 atoms, 18 k-points, bands at 5 k-points): 2.5 min on 16 vCPUs (AMD EPYC).", "Our DFT code, r²SCAN DFPT Γ-point phonons, permittivity and Born charges with their ground state (28 atoms, 28 k-points, further k-points of its own for the field's response): 2.4 min on 4 vCPUs (AMD EPYC 9R45).", "pydefect, finite-size charge corrections, 30 runs: 2 to 9 s each on 4 vCPUs, summing to 2.2 min.", "Its runs, timed or not, include those on the perfect crystal, and any on an element, but not those behind its hull of competing phases."]}}